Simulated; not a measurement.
{"formula": "LiScNpS4", "space_group": "Imma", "property": "relaxed structure and formation energy", "method": {"name": "r²SCAN", "program": "dft", "known_error": "On compounds of Pa to Cm in our tests, with or without rVV10, it missed over 50 measured formation enthalpies by 0.07 to 0.08 eV per atom and 147 volumes by 2.2% on average."}, "notes": ["A learned potential took the relaxation's first steps, and DFT finished it. No distortion of lower symmetry was looked for, except any that an order of spins or orbitals brings, so the crystal may be unstable against one.", "The values with spin–orbit coupling rest on a further run, with no atom moved and the spins started along c. All the others leave it out. With Pa to Cm we haven't tested the coupling's effect on the formation energy against measurement, and it can differ much between functionals and between programs.", "The hull is built from a list of measured and predicted phases of these elements, in the same method. Most of those were relaxed by a learned potential and then loosely by DFT, which in a few left the potential's cell as it was.", "In our tests the cohesive energies of 22 transition metals missed by 0.4 eV per atom on average, and a compound carries its elements' errors in proportion.", "In our tests the cohesive energies of Th to Cm missed by up to 1 eV per atom.", "A label such as S1 counts that element's sites, in the structure's order.", "The formation energy is relative to bcc Li, hcp Sc (ferromagnetic in r²SCAN, unlike the real metal; the moments lower that metal by about 40 meV per Sc atom), α-Np and orthorhombic S₈.", "Our list of phases has no other structure of this formula, so none was compared.", "A partly filled 5f shell has several states in r²SCAN, and a calculation can end in one that is up to 0.1 eV per atom above the lowest, with another gap and another ranking of the magnetic orders.", "The moments on neptunium are the spins alone, without the orbital moment, which opposes the spin and is usually as large or larger. The real moments on neptunium, and their order, may be quite different, or they may vanish.", "Neptunium has no stable isotope, so this crystal is radioactive.", "With spin–orbit coupling a gap in r²SCAN is usually too narrow, so it needn't be nearer the real one than the gap without.", "r²SCAN can choose the wrong magnetic order, or give one to a crystal that really has none."], "values": {"formation_energy_eV_per_atom": -1.936, "energy_above_hull_meV_per_atom": 29, "cohesive_energy_eV_per_atom": 5.05, "band_gap_eV": 1.2, "gap_is_direct": false, "least_direct_gap_eV": 1.25, "density_g_per_cm3": 4.25, "volume_Å3_per_atom": 23.3, "magnetic_order": "antiferromagnetic", "kind_of_order_is_decided_in_this_method": true, "net_moment_μB_per_formula_unit": 0.0, "formation_energy_with_spin_orbit_eV_per_atom": -1.933, "band_gap_with_spin_orbit_eV": 1.07, "dimensions_of_bonding": 3, "is_polar": false, "nearest_neighbours_Å": {"Li–S": 2.5, "Sc–S": 2.6, "Np–S": 2.68}, "neighbours": {"Li": "4 S (2 at 2.50 and 2 at 2.55 Å) [LiS₄ tetrahedron, angles 102 to 120°]", "Sc": "6 S at 2.60 Å [ScS₆ octahedron]", "Np": "6 S (2 at 2.68 and 4 at 2.71 Å) [NpS₆ octahedron, angles 84 to 96°]", "S1": "1 Li at 2.55 Å, 2 Sc at 2.60 Å and 1 Np at 2.68 Å", "S2": "1 Li at 2.50 Å, 1 Sc at 2.60 Å and 2 Np at 2.71 Å"}, "shortest_distances_of_other_pairs_Å": {"Sc–Sc": 3.76, "Sc–Np": 3.86}, "lowest_mixture_of_other_formulas": [{"formula": "LiScS2", "space_group": "R-3m", "share_of_atoms": 0.571, "formation_energy_eV_per_atom": -2.023, "structure_is_from": "the Materials Project"}, {"formula": "Np3S5", "space_group": "Pnma", "share_of_atoms": 0.286, "formation_energy_eV_per_atom": -2.105, "structure_is_from": "the Materials Project"}, {"formula": "NpS3", "space_group": "P2_1/m", "share_of_atoms": 0.143, "formation_energy_eV_per_atom": -1.451, "structure_is_by_analogy": true}], "energy_above_that_mixture_meV_per_atom": 29}, "structure": {"cell": {"a": 7.513, "b": 8.025, "c": 10.819}, "sites": [["Li", "4e", 0, 0.25, 0.6361], ["Sc", "4c", 0.25, 0.25, 0.25], ["Np", "4a", 0, 0, 0], ["S", "8h", 0, 0.026, 0.2468], ["S", "8i", 0.2412, 0.25, 0.0097]], "relaxed_in": "r²SCAN", "before_relaxation": {"source": "a calculated one from the Alexandria database", "space_group": "Imma", "cell": {"a": 7.522, "b": 7.975, "c": 10.805}, "sites": [["Li", "4e", 0, 0.25, 0.6359], ["Sc", "4c", 0.25, 0.25, 0.25], ["Np", "4a", 0, 0, 0], ["S", "8h", 0, 0.0245, 0.2461], ["S", "8i", 0.2391, 0.25, 0.0094]]}}, "notes_on_the_results": {"notes": ["Through its 4 S, Li shares corners with 6 Sc and 6 Np. Through its 6 S, Sc shares edges with 2 Sc and 4 Np, and corners with 6 Li. Through its 6 S, Np shares edges with 4 Sc and 2 Np, and corners with 6 Li.", "Its gap is called direct or indirect in the zone of the magnetic cell, which is twice as large as the crystal's primitive cell and folds its bands. r²SCAN puts the filled 5f levels of neptunium too high and the empty ones too low, so the real gap may be much wider than r²SCAN's."]}, "run_times": {"relaxation_and_ground_state": ["The learned potential PET-OMat, first guess at the structure, which DFT may not use (14 atoms): 8 s on 4 vCPUs (Intel Xeon).", "r²SCAN single point, 4 runs (14 atoms): from 10 s (4×4×4 k-mesh, light settings) to 95 s (4×4×4 k-mesh, spin-polarised, light settings) on 4 vCPUs, summing to 3.5 min.", "r²SCAN single point, 9 runs (spin-polarised): from 28 s (14 atoms, 128 k-points) to 5.7 min (28 atoms, 32 k-points, light settings) on 16 vCPUs (Intel Xeon), summing to 14 min.", "r²SCAN relaxation, 2 runs (14 atoms, spin-polarised): 35 s (5×5×5 k-mesh, 4 steps) and 80 s (4×4×4 k-mesh, 7 steps) on 16 vCPUs.", "r²SCAN single point with band energies, 3 runs (28 atoms, spin-polarised): from 1.8 min (64 k-points, bands at 21 k-points) to 2.7 min (15 k-points, bands at 10 k-points) on 16 vCPUs (Intel Xeon), summing to 6.2 min.", "r²SCAN+SOC single point with band energies, 2 runs (28 atoms, 15 k-points): 4.5 min (bands at 10 k-points) and 50 min (with a search for the band edges over many further k-points) on 16 vCPUs.", "Together these used 21 vCPU-hours."]}}